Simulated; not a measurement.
{"formula": "Ba2CaAl2As4", "space_group": "C2/m", "property": "point defect", "of": {"defect": "Pm on Ca's site"}, "method": {"name": "r²SCAN+rVV10 supercell at one k-point, searched from several starting structures in PBEsol, corrected for its size, and set against HSE06's band edges, with the 4f electrons of Pm held in the core, as many as Pm³⁺ has", "program": "VASP 6.6.1, with our DFT code for the band edges and the permittivity, and pydefect 0.10.1 for the correction", "known_error": "This sort of defect wasn't checked systematically, but donors' levels deeper than 0.1 eV were 0.4 eV from measured ones on average, and anion vacancies' 0.6 eV; any level at which the 4f shell of Pm gains or loses an electron is missing, and so is any charge that needs one; formation energies were 0.5 eV off for Schottky and Frenkel pairs, nearly all in halides, and a like calculation of neutral oxygen vacancies was 0.8 eV off."}, "notes": ["Charges from +1 to −1 were calculated, in a supercell of 54 atoms whose images lie 11.0 Å apart. There, at one mean-value k-point, away from Γ, VASP relaxed ten defect structures with PBEsol, and then, with r²SCAN+rVV10, the best at each charge that the defect held. A relaxation stops, often at its first step in the second functional, once it is predicted to gain under 4 meV more in the first or 8 meV in the second, and that gain is counted. One that runs out of steps may have up to 50 meV left. The size correction (after Kumagai and Oba) uses a static permittivity of 15.1 to 17.9 by axis.", "Only the nearest neighbours are listed, so longer bonds may be left out."], "caution": "Some of these results are doubtful; see the notes after them.", "values": {"host_band_gap_eV": 0.84, "stable_charges": [1, 0], "transition_levels": [{"charges": "+1/0", "above_valence_band_eV": 0.82, "below_conduction_band_eV": 0.02, "kind": "shallow donor"}], "formation_energy_with_fermi_level_at_valence_band_top_eV": {"+1": -0.41, "0": 0.41}, "formation_energy_with_fermi_level_in_mid_gap_eV": 0.01, "growth_for_these_energies": {"favours_the_defect": "most", "chemical_potentials_from_elements_at_0_K_eV": {"Pm": -2.32, "Ca": -1.72}, "in_equilibrium_with": ["elemental Al", "solid Ba₃Al₂As₄ from the Materials Project", "solid Ca₃Al₂As₄ (structure by analogy)", "solid PmAs (structure by analogy)", "solid Ba₃Al₃As₅ from the Materials Project"]}}, "structure": {"cell": {"a": 15.914, "b": 4.129, "c": 7.767, "beta": 109.65}, "sites": [["Ba", "4i", 0.1235, 0, 0.5445], ["Ca", "2a", 0, 0, 0], ["Al", "4i", 0.3296, 0, 0.0231], ["As", "4i", 0.2106, 0, 0.181], ["As", "4i", 0.475, 0, 0.2502]], "relaxed_in": "r²SCAN+rVV10", "starting_structure": "a calculated one from the Alexandria database"}, "ground_state": {"method": "r²SCAN+rVV10", "program": "our DFT code", "energy_above_hull_meV_per_atom": 5, "magnetic_order": "none"}, "notes_on_the_results": {"notes": ["Aligned by the mean electrostatic potential, HSE06's valence-band top lies 0.21 eV below r²SCAN+rVV10's, and its conduction-band bottom 0.09 eV above r²SCAN+rVV10's, whose gap is 0.53 eV with the supercell's settings. Unless it is said below, a deep level stays put while those edges move, so its depth changes by that edge's shift.", "The level (+1/0) is shallow: no deeper state of its electron was found by a search that began in PBEsol, and a hydrogen-like model with a calculated band mass of 0.31 free-electron masses binds it by roughly 0.015 eV.", "At a charge of +1, it has 6 As at 2.94 to 3.12 Å and 4 Al at 3.49 Å, where Ca had 6 As at 2.95 to 3.17 Å and 4 Al at 3.46 Å.", "These energies put the crystal 5 meV per atom above its competing phases of other formulas, which is within the functional's error, so it is taken as level with them, which narrows the chemical potentials' range or fixes them.", "The 4f electrons of Pm are held in the core, so any band edge, level or trapping that they would bring is left out. At a charge of −1 the extra electrons spread widely from each of the search's usual starting structures that settled in PBEsol, whose conduction band lies too low. So four distorted starting structures were relaxed again at a k-point where that band lies 0.07 eV higher. None gave a settled structure with those electrons localised in the gap. A DX centre isn't ruled out.", "With the Fermi level less than 0.41 eV above the valence-band top its energy is below zero, so it would form until it had pushed the Fermi level back.", "The remaining notes are on the crystal's structure and ground state.", "At its size, the gap in r²SCAN+rVV10 is typically 20 to 40% too narrow, by our tests, and can be under half the real one."]}, "run_times": {"this_property": ["Our DFT code, r²SCAN single point, 2 runs (9 atoms): 9 s (48 k-points) and 16 s (160 k-points) on 4 vCPUs (AMD EPYC).", "Our DFT code, r²SCAN single point with band energies (9 atoms, 96 k-points, bands at 178 k-points): 15 s on 16 vCPUs (AMD EPYC).", "Our DFT code, r²SCAN single point with band energies, 2 runs (9 atoms, 96 k-points): 19 s (bands at 32 k-points) and 19 s (bands at 26 k-points) on 4 vCPUs (AMD EPYC).", "Our DFT code, HSE06 single point with band energies (9 atoms, 80 k-points, bands at 2 k-points): 2.4 min on 16 vCPUs (AMD EPYC).", "Our DFT code, r²SCAN single point with band energies (9 atoms, 80 k-points, bands at 4 k-points): 10 s on 4 vCPUs (AMD EPYC).", "Our DFT code, r²SCAN DFPT Γ-point phonons, permittivity and Born charges with their ground state (9 atoms, 160 k-points, further k-points of its own for the field's response): 95 s on 16 vCPUs (AMD EPYC).", "pydefect, finite-size charge corrections, 9 runs: 2 s each on 4 vCPUs (Intel Xeon), summing to 18 s.", "Its runs, timed or not, include those on the perfect crystal, and any on an element, but not those behind its hull of competing phases."]}}